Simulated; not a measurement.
{"title": "Al(CH₃)₃(g) → Al(CH₃)₂* + CH₃*, at two neighbouring top atoms (bare C and bare C) on otherwise H-covered 4H-SiC(000-1)", "sort": "dissociative adsorption", "process": "epitaxy on 4H-SiC from the vapour, or its doping, pretreatment or contamination", "equation": "Al(CH₃)₃(g) → Al(CH₃)₂* + CH₃*", "surface": "H-covered 4H-SiC(000-1): the face that ends in C. Each dangling bond bears H, except at the reacting site. The site is two neighbouring top atoms (C and C), which are bare. What it costs to uncover a site isn't counted. In the equation, * marks a group on the surface.", "molecules": ["trimethylaluminium"], "series": [{"series": "dissociative adsorption, as the reaction changes (crystal: 4H-SiC; face: (000-1); cover of the other sites: H; at two neighbouring top atoms (bare C and bare C))", "what_changes": "the reaction", "here": "Al(CH₃)₃(g) → Al(CH₃)₂* + CH₃*"}, {"series": "dissociative adsorption, as the face changes (reaction: Al(CH₃)₃(g) → Al(CH₃)₂* + CH₃*; crystal: 4H-SiC; cover of the other sites: H)", "what_changes": "the face", "here": "(000-1), at two neighbouring top atoms (bare C and bare C)"}], "method": {"slab": "The slab has 8 atomic layers, and was built at the bulk's r²SCAN+rVV10 lattice constants. Its lowest two layers are held, as is the underside's ending of H. The top's reconstruction and cover were chosen, and weren't tested against others. For this record DFT relaxed all but the 36 held atoms of the slab's 118 (Si₄₈C₄₈H₂₂), in a periodic cell of 10.65 by 10.65 Å at 120° (0.98 nm²) that is 27.5 Å high.", "dft": "Plane-wave PAW DFT in our DFT code, with a cutoff of 510 eV (around which the plane waves fade out), a 2×2 mesh of k-points shifted from Γ by 0.5 and 0.5 of a step, Gaussian smearing of 0.02 eV and a dipole correction. Each gas is one molecule in a box, at the same cutoff. Structures were converged on r²SCAN+rVV10's own forces, to 0.03 eV/Å unless a doubt says otherwise, by our optimiser, in which a learned potential only chooses the next point. Each energy is then a single point with a search for lower electronic states, magnetic ones included. The values in HSE06-D3(BJ), rev-vdW-DF2 and RPBE are such single points on r²SCAN+rVV10's structures, and not those methods' own minima or saddles. RPBE has no dispersion term, so can put a state that dispersion binds, as it does a large adsorbed molecule, far too high.", "search": "Paths were searched with the potential PET-MAD (PET-MAD-S 1.6, learned from r²SCAN without spin), with D3(BJ) added. From 2 choices of reacting atoms it relaxed 101 poses with the bonds half made, tried to climb from 7 of them to saddles, and drove the bonds from 10 other starts, and found 10 paths, repeats included. One of the lowest paths was then tried in DFT. A lower path, or another reaction altogether, may exist. Any barrier between the gas and the path's start wasn't searched for in DFT.", "zero_point_terms": "They are harmonic, from the vibrations of 20 atoms at and around the reacting bonds, with all the others held. Each is for r²SCAN+rVV10's own states, and needn't suit a method whose value is between others.", "warnings": "The optimiser's points go through the program's interface for dynamics, which can warn of a trajectory's energy whenever the search jumps to an unrelated structure. A real change of electronic state at a given structure shows against its single point, and is then listed as a doubt."}, "known_errors": ["This sort of step missed our check against measurements. Against 3 measured activation energies of hydrides' and HCl's sticking on Si(001) and Ge(001), with zero-point terms added and the lowest of our mechanisms for each, r²SCAN+rVV10 was off by 0.33 eV on average (98% of their mean size), and too low in each. On the same structures the error was 0.26 eV (77%) in HSE06-D3(BJ), 0.21 eV (62%) in rev-vdW-DF2, 0.19 eV (57%) in RPBE. An apparent activation energy of sticking is only a rough measure of the saddle's energy from the gas.", "In 94 random steps of this kind, a second search with two to four times the tries found a path more than 0.1 eV lower, or one with no barrier, in 6, where barriers averaged 1.0 eV. Six slower ones hadn't ended, and neither search can find a mechanism that wasn't among its routes.", "On our structures, mostly of non-metals, VASP's single points repeated 133 of r²SCAN+rVV10's barriers to 0.008 eV on average (1% of their mean size), and 159 reaction energies to 0.012 eV (1%). A finer k-mesh moved such values by under 0.01 eV on average (under 1%), and by 0.17 eV at most.", "Energies are electronic ones, extrapolated to no smearing, with no zero-point, thermal or entropy terms and no spin–orbit coupling. They hold for this slab and coverage, and the slab's size wasn't varied for this case."], "doubts": ["Some of these results are doubtful; see the notes after them."], "reacting_bonds": {"site_and_mechanism": "Al(CH₃)₂ goes to a surface C atom and CH₃ to the other", "bonds_to_form": ["Al119–C6", "C120–C1"], "bonds_to_break": ["Al119–C120"]}, "outcome": "No barrier was found along this path. DFT followed it downhill to the reacted state. It starts 0.24 eV below the reactants apart, with the gas's nearest atom 3.2 Å from one of the surface's. The gas can also stay whole, as the adsorbed complex, and the barrier from that is unknown.", "values": [{"quantity": "barrier from the path's start to its end", "definition": "No saddle was found, in r²SCAN+rVV10. The other methods didn't test that.", "eV": {"r²SCAN+rVV10": 0.0}}, {"quantity": "adsorption energy", "definition": "The energy of the adsorbed complex less that of the reactants apart. It's negative where the gas binds, before it reacts. Only places near the reacting sites were searched.", "eV": {"r²SCAN+rVV10": -0.97, "HSE06-D3(BJ)": -0.76, "rev-vdW-DF2": -1.1, "RPBE": -0.03}, "agreement": "The slab's 3 methods with dispersion agree on the sign, and span 0.34 eV, or 35% of r²SCAN+rVV10's value.", "zero_point_term_to_add_eV": {"r²SCAN+rVV10": 0.0}}, {"quantity": "reaction energy", "definition": "The energy of the path's end less that of the reactants apart. It's negative where the step releases energy. The product is the minimum in which this path ends, and may not be the lowest.", "eV": {"r²SCAN+rVV10": -4.1, "HSE06-D3(BJ)": -4.53, "rev-vdW-DF2": -4.2, "RPBE": -2.92}, "agreement": "The slab's 3 methods with dispersion agree on the sign, and span 0.43 eV, or 10% of r²SCAN+rVV10's value. RPBE, without dispersion, has the same sign as r²SCAN+rVV10.", "zero_point_term_to_add_eV": {"r²SCAN+rVV10": 0.17}}], "notes": ["HSE06-D3(BJ)'s values are less sure, since the program warned of the adsorbed complex (excitonic instability).", "In HSE06-D3(BJ) the total moment of the adsorbed complex doesn't fit the number of electrons, since levels are partly filled over the k-points. A state with a gap may lie lower in that method."], "states": {"about": "All of these are r²SCAN+rVV10's, unless a key names another method. An atom's number is its place in the cell, and a bonded neighbour is any atom within about 1.3 times the sum of the covalent radii, which at a saddle can be a mere contact. Energies count from the surface before the step, with any arriving gas far away. Atoms' moments are Hirshfeld's. A slab's gap and edges are those of the whole thin slab at its k-points, surface states and underside included, so they aren't the material's own. Those points omit Γ, so they can overstate even the slab's gap, and serve only to compare states. Where a molecule has no bound empty level, its LUMO is a state of its box. The dipole is the whole cell's, and is positive where its positive end is on top.", "in_order": [{"state": "the surface before the step", "is": "a minimum", "bonded_neighbours_Å": {"C1": "Si16 1.84, Si23 1.84, Si13 1.84", "C6": "Si16 1.84, Si20 1.84, Si17 1.84"}, "bader_charges_e": {"C1": -2.32, "C6": -2.32}, "moments_muB": {"cell": 2.0, "C1": 0.59, "C6": 0.59, "Si16": 0.11}, "gap_eV": {"r²SCAN+rVV10": 1.25, "HSE06-D3(BJ)": 1.88}, "band_edges_from_the_vacuum_eV": {"r²SCAN+rVV10": {"highest_filled": -4.38, "lowest_empty": -3.13}, "HSE06-D3(BJ)": {"highest_filled": -4.73, "lowest_empty": -2.85}}, "dipole_e_Å": 1.0}, {"state": "the arriving gas", "is": "a molecule of AlC₃H₉", "lengths_Å": {"Al119–C120": 1.95}, "bonded_neighbours_Å": {"Al119": "C128 1.95, C124 1.95, C120 1.95", "C120": "H122 1.09, H123 1.09, H121 1.10, Al119 1.95"}, "bader_charges_e": {"Al119": 2.35, "C120": -0.75}, "homo_lumo_gap_eV": {"r²SCAN+rVV10": 5.76, "HSE06-D3(BJ)": 6.41}}, {"state": "the adsorbed complex", "is": "a minimum off the path, the lowest that was found with the gas whole, which may lie at another site", "energy_eV": -0.97, "lengths_Å": {"Al119–C120": 2.0, "Al119–C6": 2.1, "Al119–Si16": 3.19}, "bonded_neighbours_Å": {"C6": "Si16 1.85, Si17 1.85, Si20 1.86, Al119 2.10", "Si16": "C1 1.85, C6 1.85, C4 1.87, C28 1.93", "Al119": "C120 2.00, C128 2.01, C124 2.03, C6 2.10", "C120": "H123 1.10, H121 1.10, H122 1.10, Al119 2.00"}, "bader_charges_e": {"C6": -2.88, "Si16": 2.9, "Al119": 2.38, "C120": -0.67, "sum over the atoms from the gas": 0.12}, "moments_muB": {"cell": -1.0, "C1": -0.59}, "gap_eV": {"r²SCAN+rVV10": 0.0, "HSE06-D3(BJ)": 0.0}, "dipole_e_Å": 0.16}, {"state": "the path's start", "is": "no minimum, but the point from which DFT's free relaxation began, as the potential's search placed it", "energy_eV": -0.24, "lengths_Å": {"Al119–C6": 4.58, "C120–C1": 4.71, "Al119–C120": 1.95}}, {"state": "the path's end", "is": "a minimum", "energy_eV": -4.1, "lengths_Å": {"Al119–C6": 1.96, "C120–C1": 1.54, "Al119–C120": 3.12}, "bonded_neighbours_Å": {"C1": "C120 1.54, Si13 1.89, Si23 1.89, Si16 1.89", "C6": "Si17 1.88, Si20 1.88, Si16 1.88, Al119 1.96", "Al119": "C6 1.96, C124 1.96, C128 1.97", "C120": "H121 1.10, H123 1.10, H122 1.11, C1 1.54"}, "bader_charges_e": {"C1": -2.12, "C6": -2.94, "Al119": 2.34, "C120": 0.02, "sum over the atoms from the gas": 0.71}, "gap_eV": {"r²SCAN+rVV10": 3.23, "HSE06-D3(BJ)": 3.8}, "dipole_e_Å": 0.96}]}, "structures": {"about": "Positions in Å of the reacting groups and the atoms that hold them, with the vacuum along +z. The slab is periodic in its plane, so two bonded atoms may be printed a cell apart. The minima and saddles are r²SCAN+rVV10's.", "the path's start": "C1 3.55 -0.01 15.49; C6 3.55 3.08 15.50; Si13 1.76 0.00 15.06; Si16 4.45 1.54 15.07; Si17 1.76 3.07 15.06; Si20 4.45 4.63 15.06; Si23 4.45 -1.55 15.06; Al119 3.55 2.90 20.08; C120 3.73 0.95 20.10; H121 3.80 0.61 21.14; H122 2.87 0.43 19.67; H123 4.63 0.59 19.60; C124 5.14 4.03 20.21; H125 5.03 5.00 19.72; H126 5.34 4.24 21.27; H127 6.05 3.56 19.82; C128 1.78 3.72 20.23; H129 1.48 3.71 21.28; H130 1.75 4.76 19.91; H131 1.00 3.17 19.69", "the path's end": "C1 3.55 0.01 15.69; C6 3.55 3.07 15.71; Si13 1.78 0.00 15.04; Si16 4.43 1.55 15.05; Si17 1.79 3.08 15.06; Si20 4.43 4.59 15.06; Si23 4.44 -1.53 15.05; Al119 3.55 3.11 17.67; C120 3.55 0.01 17.23; H121 3.13 -0.90 17.66; H122 2.91 0.82 17.65; H123 4.55 0.13 17.66; C124 5.17 3.22 18.78; H125 5.28 4.26 19.12; H126 5.04 2.62 19.69; H127 6.12 2.94 18.32; C128 1.94 3.32 18.77; H129 2.06 2.77 19.71; H130 1.85 4.38 19.06; H131 0.98 3.03 18.33"}, "notes_on_the_results": {"doubts": ["In the adsorbed complex the total moment doesn't fit the number of electrons, since levels are partly filled. That is no true spin state of one reacting site.", "The total spin changes between the path's start and the path's end. The crossing between the spin states wasn't calculated, and may lie higher or slow the step."]}, "run_times": ["relaxations with the learned potential PET-MAD and D3(BJ) (118 atoms): 44 s on 8 vCPUs (AMD EPYC).", "r²SCAN+rVV10 relaxation in our DFT code, with the learned potential PET-MAD choosing the steps, 6 runs (118 to 131 atoms): 51 to 470 s each on 16 vCPUs (AMD EPYC).", "r²SCAN+rVV10 single point in our DFT code, with a search for lower electronic states, 8 runs (118 to 131 atoms): 101 to 270 s each on 16 vCPUs (AMD EPYC).", "search for the step's paths with the learned potential PET-MAD and D3(BJ) (131 atoms): 894 s on 16 vCPUs (Intel Xeon).", "r²SCAN+rVV10 relaxation of a molecule in our DFT code, with the learned potential PET-MAD choosing the steps (13 atoms): 23 s on 8 vCPUs (AMD EPYC).", "r²SCAN+rVV10 single point of a molecule in our DFT code, with a search for lower electronic states (13 atoms): 24 s on 8 vCPUs (AMD EPYC).", "r²SCAN+rVV10 search for saddles and their ends in our DFT code, with the learned potential PET-MAD choosing the steps (131 atoms): 1,581 s on 16 vCPUs (AMD EPYC).", "rev-vdW-DF2 single point of a molecule in our DFT code, with a search for lower electronic states (13 atoms): 16 s on 8 vCPUs (AMD EPYC).", "RPBE single point of a molecule in our DFT code, with a search for lower electronic states (13 atoms): 10 s on 8 vCPUs (AMD EPYC).", "HSE06-D3(BJ) single point of a molecule in our DFT code, with a search for lower electronic states (13 atoms): 24 s on 8 vCPUs (AMD EPYC).", "rev-vdW-DF2 single point in our DFT code, with a search for lower electronic states (118 atoms): 95 s on 16 vCPUs (AMD EPYC).", "RPBE single point in our DFT code, with a search for lower electronic states (118 atoms): 70 s on 16 vCPUs (AMD EPYC).", "HSE06-D3(BJ) single point in our DFT code, with a search for lower electronic states (118 atoms): 18 s on one H100.", "rev-vdW-DF2 single points on 2 structures in our DFT code, with a search for lower electronic states (131 atoms): 235 s on 16 vCPUs (AMD EPYC).", "RPBE single points on 2 structures in our DFT code, with a search for lower electronic states (131 atoms): 149 s on 16 vCPUs (AMD EPYC).", "HSE06-D3(BJ) single points on 2 structures in our DFT code, with a search for lower electronic states (131 atoms): 35 s on one H200.", "r²SCAN+rVV10 force constants by finite differences in our DFT code, 3 runs (118 to 131 atoms): 555 to 2,048 s each on 16 vCPUs (AMD EPYC, Intel Xeon).", "r²SCAN+rVV10 force constants by finite differences in our DFT code (13 atoms): 209 s on 8 vCPUs (AMD EPYC)."]}